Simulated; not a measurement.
{"material": "Ca(111) on Mo₂C(110) (ζ-Fe₂N structure)", "family": "metal films on conducting carbides and nitrides", "design": {"metal": "Ca(111)", "substrate": "Mo2C(110)"}, "interface": "Ca(111) on Mo₂C(110) (ζ-Fe₂N structure)", "metal_structure": "fcc", "model": "A clean film on a clean face, at 0 K. It is strained to a common cell with at least six of its atoms to a layer, and never to a smaller one or a multiple of that, even where the two lattices match, so it usually meets the face at many different sites. The work of adhesion is the work to part them, or twice the metal's surface energy if that is less. The contact angle follows from it by the Young–Dupré equation.", "method": "r²SCAN+rVV10 with PAW at 450 eV, in the DFT code. The learned potential PET-MAD searched for the face's reconstruction and the film's placing, and DFT relaxed the lowest that it found, with the ceramic's lower half held and the film's outer layers rigid. There is no dipole correction. Each material's crystal and surface energy, and an insulator's band edges, were calculated once beforehand, and aren't among this design's timed runs.", "check_against_measurements": {"summary": "The work of adhesion was compared with published wetting, mostly read at second hand (Samsonov 1980, Xiao 1996, Nicholas 1998, Frage 2002, and others). Nearly all is of liquid drops, whose works were divided by 0.78, the median ratio of the liquids' measured tensions to the calculated surface energies. Only six pairs on these crystals were scored, too few for a verdict. Changes between Ag, Cu, Co and Ni on TiN were 0.89 J/m² off, against 1.68 for predicting none. The one change of substrate was 2.7 J/m² off, against a single doubtful angle for Co on ZrN, so the least change is supported only for a change of metal. On TiN and TiC, Ag, Cu, Co and Sn came out 0.5 to 1.2 J/m² too high. Pairs that reacted in the laboratory or were disputed were left out, though some are allowed here, such as Co on TiC. The angle was not scored, and the height is unchecked. Those six are all on the rock salt structure. Two that were found later, Cu on Mo₂C and Ag on Ti₂SnC, were missed by 0.1 and 0.2 J/m². The second was calculated to wet fully, so its value is just twice silver's surface energy. The other structures are unchecked, as are films of Sb, Bi and compounds.", "properties": {"work of adhesion": {"bar": "missed, with an error in a change of 1.30 J/m² where at most 0.45 was allowed, on 4 independent changes where 8 were needed", "least_change_taken_as_resolved": "1.5 J/m²"}}}, "warnings": ["To fit the cell, the film is strained by over 7% in one direction, far more than a thick film would hold. The work to part is that strained film's, while the metal's surface energy, which sets the contact angle and caps the work of adhesion, is the unstrained one."], "caution": "Some of these results are doubtful; see the notes after them.", "work_of_adhesion_J_per_m2": 1.12, "work_to_part_J_per_m2": 2.47, "work_to_part_before_sides_relax_J_per_m2": 2.98, "work_to_part_by_PET_MAD_J_per_m2": 2.14, "given_back_as_sides_relax_J_per_m2": {"film": 0.3, "ceramic": 0.22}, "contact_angle_degrees": 0, "metal_surface_energy_J_per_m2": 0.56, "ceramic_surface_energy_mean_of_both_faces_J_per_m2": 3.33, "first_layer_above_highest_ceramic_atom_angstrom": 1.92, "first_layer_to_nearest_ceramic_atom": {"Ca–Mo": {"least_angstrom": 2.85, "mean_angstrom": 3.05, "film_atoms": 6, "film_atoms_near_the_least": 6, "near_means_within_angstrom": 0.35}, "Ca–C": {"least_angstrom": 2.53, "mean_angstrom": 3.01, "film_atoms": 6, "film_atoms_near_the_least": 4, "near_means_within_angstrom": 0.35}}, "in_the_top_angstrom_of_a_cell_of_the_bare_face": "4 Mo and 2 C", "area_angstrom2": 79.7, "film_principal_strains": [0.0992, -0.0937], "angle_as_laid_between_film_shortest_in_plane_bond_and_face_shortest_repeat_degrees": 20.2, "k_mesh": [3, 3, 1], "crystals": ["Mo₂C is indexed in Pbcn, with a = 4.718 Å, b = 6.040 Å, c = 5.197 Å, as DFT relaxed it. It started from the Materials Project's entry mp-1552, which PET-MAD relaxed first."], "structure_relaxed_by_PET_MAD": {"cell_angstrom": [[-7.664, 0.0, 0.0], [0.0, -10.395, 0.0], [0.0, 0.0, 32.574]], "elements": ["Mo", "Mo", "Mo", "Mo", "Mo", "Mo", "Mo", "Mo", "C", "C", "C", "C", "C", "C", "C", "C", "Mo", "Mo", "Mo", "Mo", "Mo", "Mo", "Mo", "Mo", "Mo", "Mo", "Mo", "Mo", "Mo", "Mo", "Mo", "Mo", "C", "C", "C", "C", "C", "C", "C", "C", "Mo", "Mo", "Mo", "Mo", "Mo", "Mo", "Mo", "Mo", "Mo", "Mo", "Mo", "Mo", "Mo", "Mo", "Mo", "Mo", "C", "C", "C", "C", "C", "C", "C", "C", "Mo", "Mo", "Mo", "Mo", "Mo", "Mo", "Mo", "Mo", "Ca", "Ca", "Ca", "Ca", "Ca", "Ca", "Ca", "Ca", "Ca", "Ca", "Ca", "Ca", "Ca", "Ca", "Ca", "Ca", "Ca", "Ca", "Ca", "Ca", "Ca", "Ca", "Ca", "Ca"], "positions_angstrom": [[-3.366, -2.988, 5.5], [-3.366, -8.186, 5.5], [-7.199, -4.809, 5.5], [-7.199, -10.007, 5.5], [-0.824, -2.085, 6.356], [-0.824, -7.283, 6.356], [-4.656, -0.514, 6.356], [-4.656, -5.712, 6.356], [-2.696, -1.188, 5.951], [-2.696, -6.386, 5.951], [-6.528, -1.41, 5.952], [-6.528, -6.607, 5.952], [-0.053, -3.892, 7.166], [-0.053, -9.089, 7.166], [-3.885, -3.905, 7.166], [-3.885, -9.102, 7.166], [-1.97, -4.823, 7.127], [-1.97, -10.02, 7.127], [-5.802, -2.974, 7.127], [-5.802, -8.171, 7.127], [-6.932, -0.432, 8.102], [-6.932, -5.63, 8.102], [-3.101, -2.167, 8.102], [-3.101, -7.365, 8.102], [-0.57, -2.992, 8.992], [-0.57, -8.189, 8.992], [-4.404, -4.805, 8.992], [-4.404, -10.002, 8.992], [-5.556, -2.185, 9.909], [-5.556, -7.382, 9.909], [-1.724, -0.414, 9.909], [-1.724, -5.612, 9.909], [-7.485, -1.299, 9.95], [-7.485, -6.497, 9.95], [-3.652, -1.299, 9.95], [-3.652, -6.497, 9.95], [-4.81, -3.9, 10.86], [-4.825, -9.097, 10.853], [-0.978, -3.896, 10.86], [-0.993, -9.096, 10.855], [-6.735, -4.782, 10.877], [-6.751, -9.992, 10.914], [-2.902, -3.016, 10.875], [-2.918, -8.199, 10.914], [-4.044, -0.38, 11.813], [-4.08, -5.606, 11.819], [-0.242, -2.19, 11.818], [-0.216, -7.415, 11.815], [-5.278, -2.994, 12.713], [-5.319, -8.226, 12.717], [-1.454, -4.802, 12.711], [-1.5, -9.969, 12.714], [-6.493, -0.385, 13.697], [-6.418, -5.473, 13.651], [-2.584, -2.312, 13.661], [-2.665, -7.406, 13.684], [-4.551, -1.251, 13.623], [-4.576, -6.51, 13.72], [-0.733, -1.292, 13.705], [-0.717, -6.542, 13.622], [-1.745, -3.94, 14.713], [-1.984, -8.966, 14.84], [-5.574, -3.845, 14.719], [-5.795, -9.198, 14.813], [-7.509, -3.014, 14.554], [-7.689, -8.314, 14.512], [-3.685, -4.78, 14.549], [-3.848, -9.887, 14.53], [-1.487, -0.428, 15.376], [-0.77, -5.61, 15.363], [-4.587, -2.177, 15.371], [-5.407, -7.334, 15.381], [-9.658, -13.722, 17.137], [-13.48, -14.86, 17.168], [-10.555, -17.632, 16.835], [-10.847, -10.502, 17.854], [-15.04, -18.067, 17.778], [-14.25, -10.914, 16.897], [-8.04, -12.457, 20.587], [-11.914, -12.602, 20.732], [-10.504, -16.016, 20.555], [-9.151, -19.403, 20.873], [-14.392, -15.923, 20.887], [-12.969, -19.413, 20.752], [-6.829, -10.658, 23.871], [-10.661, -10.658, 23.871], [-9.384, -14.122, 23.871], [-8.106, -17.588, 23.871], [-13.216, -14.122, 23.871], [-11.939, -17.588, 23.871], [-7.681, -15.278, 27.074], [-11.513, -15.278, 27.074], [-10.235, -18.743, 27.074], [-8.958, -11.813, 27.074], [-14.068, -18.743, 27.074], [-12.79, -11.813, 27.074]]}, "structure_relaxed_by_DFT": {"cell_angstrom": [[-7.664, 0.0, 0.0], [0.0, -10.395, 0.0], [0.0, 0.0, 32.574]], "elements": ["Mo", "Mo", "Mo", "Mo", "Mo", "Mo", "Mo", "Mo", "C", "C", "C", "C", "C", "C", "C", "C", "Mo", "Mo", "Mo", "Mo", "Mo", "Mo", "Mo", "Mo", "Mo", "Mo", "Mo", "Mo", "Mo", "Mo", "Mo", "Mo", "C", "C", "C", "C", "C", "C", "C", "C", "Mo", "Mo", "Mo", "Mo", "Mo", "Mo", "Mo", "Mo", "Mo", "Mo", "Mo", "Mo", "Mo", "Mo", "Mo", "Mo", "C", "C", "C", "C", "C", "C", "C", "C", "Mo", "Mo", "Mo", "Mo", "Mo", "Mo", "Mo", "Mo", "Ca", "Ca", "Ca", "Ca", "Ca", "Ca", "Ca", "Ca", "Ca", "Ca", "Ca", "Ca", "Ca", "Ca", "Ca", "Ca", "Ca", "Ca", "Ca", "Ca", "Ca", "Ca", "Ca", "Ca"], "positions_angstrom": [[-3.366, -2.988, 5.5], [-3.366, -8.186, 5.5], [-7.199, -4.809, 5.5], [-7.199, -10.007, 5.5], [-0.824, -2.085, 6.356], [-0.824, -7.283, 6.356], [-4.656, -0.514, 6.356], [-4.656, -5.712, 6.356], [-2.696, -1.188, 5.951], [-2.696, -6.386, 5.951], [-6.528, -1.41, 5.952], [-6.528, -6.607, 5.952], [-0.053, -3.892, 7.166], [-0.053, -9.089, 7.166], [-3.885, -3.905, 7.166], [-3.885, -9.102, 7.166], [-1.97, -4.823, 7.127], [-1.97, -10.02, 7.127], [-5.802, -2.974, 7.127], [-5.802, -8.171, 7.127], [-6.932, -0.432, 8.102], [-6.932, -5.63, 8.102], [-3.101, -2.167, 8.102], [-3.101, -7.365, 8.102], [-0.57, -2.992, 8.992], [-0.57, -8.189, 8.992], [-4.404, -4.805, 8.992], [-4.404, -10.002, 8.992], [-5.556, -2.185, 9.909], [-5.556, -7.382, 9.909], [-1.724, -0.414, 9.909], [-1.724, -5.612, 9.909], [-7.485, -1.299, 9.95], [-7.485, -6.497, 9.95], [-3.652, -1.299, 9.95], [-3.652, -6.497, 9.95], [-4.806, -3.904, 10.879], [-4.813, -9.101, 10.866], [-0.975, -3.894, 10.879], [-0.981, -9.09, 10.868], [-6.738, -4.768, 10.858], [-6.751, -9.976, 10.879], [-2.906, -3.029, 10.857], [-2.919, -8.214, 10.882], [-4.057, -0.401, 11.817], [-4.059, -5.602, 11.811], [-0.219, -2.2, 11.809], [-0.228, -7.391, 11.814], [-5.342, -3.0, 12.706], [-5.395, -8.214, 12.702], [-1.513, -4.798, 12.706], [-1.564, -9.976, 12.702], [-6.532, -0.392, 13.662], [-6.481, -5.509, 13.635], [-2.647, -2.276, 13.635], [-2.708, -7.416, 13.67], [-4.597, -1.262, 13.622], [-4.616, -6.49, 13.669], [-0.777, -1.306, 13.658], [-0.772, -6.538, 13.626], [-1.852, -3.927, 14.7], [-2.034, -9.01, 14.812], [-5.68, -3.862, 14.712], [-5.87, -9.195, 14.789], [-7.606, -3.025, 14.563], [-7.747, -8.317, 14.534], [-3.778, -4.773, 14.568], [-3.912, -9.869, 14.532], [-1.466, -0.448, 15.356], [-0.884, -5.597, 15.374], [-4.7, -2.194, 15.373], [-5.355, -7.351, 15.366], [-9.716, -13.729, 17.147], [-13.534, -14.846, 17.174], [-10.599, -17.67, 16.865], [-10.94, -10.534, 17.841], [-15.061, -17.974, 17.817], [-14.288, -10.835, 16.922], [-8.061, -12.424, 20.482], [-11.95, -12.612, 20.655], [-10.511, -16.025, 20.454], [-9.159, -19.412, 20.83], [-14.404, -15.892, 20.87], [-12.973, -19.382, 20.684], [-6.818, -10.661, 23.82], [-10.65, -10.661, 23.82], [-9.373, -14.126, 23.82], [-8.095, -17.591, 23.82], [-13.205, -14.126, 23.82], [-11.928, -17.591, 23.82], [-7.67, -15.281, 27.024], [-11.502, -15.281, 27.024], [-10.224, -18.746, 27.024], [-8.947, -11.816, 27.024], [-14.057, -18.746, 27.024], [-12.779, -11.816, 27.024]]}, "work_of_adhesion_is_capped": "The calculated work to part is larger than the metal's own work of cohesion, so the work of adhesion is the latter. The work to part is the interface's, and a margin of under about 0.1 J/m² doesn't settle which would break first.", "notes_on_the_results": {"warnings": ["The first layer's atoms have moved sideways against one another by 0.7 Å in rms, so that layer has turned or rearranged under the rest of the film, and the results are for that structure. In PET-MAD this placing takes 2.14 J/m² to part, against a median of 2.14 for all 16."]}, "run_times": ["search of a film's placings with PET-MAD (96 atoms): 89 s on 16 vCPUs (AMD EPYC).", "r²SCAN+rVV10 relaxation of a slab, 5 runs (24 to 96 atoms): 36 to 410 s each on 16 vCPUs (AMD EPYC, Intel Xeon)."]}